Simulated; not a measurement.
{"formula": "Y2MgVO6", "space_group": "C2/m", "property": "a calculation that gave no result", "of": {"calculation": "magnetocrystalline anisotropy", "settings": {"functional": "r2SCAN", "self-consistent": false}}, "method": {"name": "magnetocrystalline anisotropy, for the crystal as relaxed in r²SCAN+U (U = 1 eV on V)", "program": "dft"}, "notes": ["The remaining notes are on the crystal's structure and ground state.", "r²SCAN+U can choose the wrong magnetic order, or give one to a crystal that really has none.", "A U can give moments to a compound with one d electron that really has none, as it does the metal SrVO₃, and VO₂, whose ions really pair."], "structure": {"cell": {"a": 9.347, "b": 5.411, "c": 5.407, "beta": 125.19}, "sites": [["Y", "4i", 0.2503, 0, 0.7779], ["Mg", "2a", 0, 0, 0], ["V", "2d", 0, 0.5, 0.5], ["O", "4i", 0.2658, 0, 0.3783], ["O", "8j", 0.065, 0.2533, 0.8106]], "relaxed_in": "r²SCAN+U (U = 1 eV on V)", "starting_structure": "a calculated one from the Alexandria database"}, "ground_state": {"method": "r²SCAN+U", "program": "dft", "energy_above_hull_meV_per_atom": 58, "magnetic_order": "antiferromagnetic"}, "notes_on_the_results": {"notes": ["The anisotropy is not settled, since second variation couldn't be solved, and self-consistent runs alone aren't made for an order of so low a symmetry. The finest k-mesh has 64 points, with a smearing of 0.05 eV."]}, "run_times": {"this_calculation": ["r²SCAN single point with force-theorem magnetic anisotropy, stopped by an error (20 atoms, 48 k-points, spin-polarised): 28 s on 16 vCPUs (AMD EPYC).", "r²SCAN single point, 2 runs (20 atoms, spin-polarised): 13 s (48 k-points) and 14 s (64 k-points) on 16 vCPUs (AMD EPYC).", "pymatgen, Ewald sums of magnetic dipoles: 1 s on 4 vCPUs (AMD EPYC).", "Together these used 15 vCPU-minutes."]}}